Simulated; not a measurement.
{"formula": "Tl4Sb2O5", "space_group": "Cm", "property": "spin–orbit splittings at the band edges", "method": {"name": "r²SCAN with spin–orbit coupling", "program": "dft", "known_error": "In our tests on 11 semiconductors with no atom heavier than tellurium, r²SCAN's split-off energies were typically 5% under the measured ones (in Carrier and Wei, arXiv:cond-mat/0403409), while its gaps are usually too narrow, and its spin splittings have had only one test against measurement (Sakano et al., arXiv:1205.3005)."}, "notes": ["The bands, and so the gap, were made self-consistent with spin–orbit coupling, with no atom moved.", "Coordinates of k are in the reciprocal axes of the conventional cell.", "The remaining notes are on the crystal's structure and ground state.", "The gap in r²SCAN is typically 20 to 30% too narrow, by our tests.", "With spin–orbit coupling a gap in r²SCAN is usually too narrow, so it needn't be nearer the real one than the gap without."], "caution": "The crystal's structure or ground state is in some doubt; see the notes after the results.", "structure": {"cell": {"a": 11.546, "b": 6.088, "c": 7.451, "beta": 96.39}, "sites": [["Tl", "2a", 0, 0, 0], ["Tl", "2a", 0.1363, 0, 0.4984], ["Tl", "2a", 0.4159, 0, 0.282], ["Tl", "2a", 0.8125, 0, 0.5747], ["Sb", "2a", 0.467, 0, 0.7475], ["Sb", "2a", 0.6893, 0, 0.1203], ["O", "2a", 0.6337, 0, 0.8568], ["O", "4b", 0.0932, 0.265, 0.1979], ["O", "4b", 0.4751, 0.2339, 0.5723]], "relaxed_in": "r²SCAN", "starting_structure": "a calculated one from the Open Quantum Materials Database"}, "values": {"r²SCAN_gap_without_the_coupling_eV": 2.07, "r²SCAN_gap_with_the_coupling_eV": 1.9, "valence_top_at": "near k = (0, 0, 0.46)", "conduction_bottom_at": "zone-boundary point k = (1, 0, 0)", "valence_spin_splitting_meV": 5, "valence_spin_splitting_coefficient_α_eV_Å": 0.1, "conduction_spin_splitting_meV": 0, "conduction_spin_splitting_coefficient_α_eV_Å": 0.08}, "ground_state": {"method": "r²SCAN", "program": "dft", "energy_above_hull_meV_per_atom": 57, "magnetic_order": "none"}, "notes_on_the_results": {"notes": ["Without the coupling, neither edge is a threefold level that lies clear of the other bands, so no split-off energy is given.", "Spins at the valence edge: the band's two branches lie 4.9 meV apart. The edge lies 0.035 Å⁻¹ from the zone-boundary point k = (0, 0, 0.5), where time reversal makes them meet, and under 1 meV higher than the band there. Near that point they part by 2αk, with a linear coefficient α of 0.10 eV Å along [1 0 −2] and next to nothing across it. The spins keep mostly to one axis, along [0 1 0]. Their component along it makes up 100% of their squared length, with each direction of k weighted by its splitting squared. Rashba's pattern makes up 47% of the spins' squared length, with the same weights.", "Spins at the conduction edge: the band's two branches lie within 1 meV of each other. Near the zone-boundary point k = (1, 0, 0) they part by 2αk, with a linear coefficient α of 0.08 eV Å roughly across [1 0 −3] and next to nothing along it. The spins keep mostly to one axis, along [3 0 2]. Their component along it makes up 96% of their squared length, with each direction of k weighted by its splitting squared. But the spin–orbit field that splits the branches keeps less to one axis than the spins do, since they follow it more fully along some axes than along others. The field's share, which is the largest α² over the sum of α² along α's three principal axes, is 55%, and counts as the overall share. Rashba's pattern makes up 31% of the spins' squared length, with the same weights.", "The remaining notes are on the crystal's structure and ground state.", "The crystal's relaxation moved far from the starting structure."]}, "run_times": {"this_property": ["r²SCAN+SOC single point with band energies (11 atoms, 36 k-points, with a search for the band edges over many further k-points): 59 s on 16 vCPUs (Intel Xeon)."]}}